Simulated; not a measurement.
{"formula": "Sr2Pd5As2", "space_group": "P4/mmm", "property": "orbital make-up of the electronic states", "method": {"name": "r²SCAN, with Löwdin's projections of the states", "program": "our DFT code", "known_error": "In our tests on 61 crystals, our DFT code and VASP agreed within 0.05 eV on a centre and 1 point on a share nine times in ten, but another choice of orbitals often changes a share by 10 to 60% of itself, and typically moves a centre by 0.1 eV, or by 0.3 for an early metal's d and 0.7 for a metal's p."}, "notes": ["Our DFT code projects the states on free atoms' orbitals, made orthogonal by Löwdin's method, and our own script averages over energy, so counts and shares are approximate.", "A shell's centre is the mean energy of the middle 80% of its filled states, over all its element's atoms, and its marks are the means around their 10% and 90% points. Its count includes its share of the bonds, so a formally empty shell has one too.", "Energies are from the Fermi level, and states are counted down to −12 eV, or −17 for As 4s and As 4p. A shell may have gaps between its marks, so its centre is a mean and needn't be a level. Weight in a distant band can pull a mark far out, and the centre too.", "Densities of states are of both spins, and are converged to about 5%, except beside narrow peaks and in dips. Those at the Fermi level are averaged over about 0.1 eV, so beside a steep edge they take in its tail.", "The rest of the states lies in shells that aren't named, such as most elements' outer s, or in no orbital, as between the atoms. Most metals' empty p shells aren't projected on, so their neighbours' counts and shares take in part of that weight.", "The empty d shell of Sr is projected on for the shares, and not for the counts.", "The d shell of Sr is wide enough to take in part of the neighbours' states, so its weight at the Fermi level can be too high."], "structure": {"cell": {"a": 4.571, "c": 8.622}, "sites": [["Sr", "1a", 0, 0, 0], ["Sr", "1b", 0, 0, 0.5], ["Pd", "1c", 0.5, 0.5, 0], ["Pd", "4i", 0, 0.5, 0.2249], ["As", "2h", 0.5, 0.5, 0.3249]], "relaxed_in": "r²SCAN", "starting_structure": "a calculated one from the Alexandria database"}, "values": {"filled_shells": {"Pd 4d": {"electrons_per_atom": 9.4, "centre_eV": -2.88, "lower_mark_eV": -4.5, "upper_mark_eV": -1.6}, "As 4s": {"electrons_per_atom": 1.6, "centre_eV": -11.62, "lower_mark_eV": -12.4, "upper_mark_eV": -6.1}, "As 4p": {"electrons_per_atom": 3.8, "centre_eV": -3.72, "lower_mark_eV": -5.7, "upper_mark_eV": -0.6}}, "states_at_the_fermi_level_per_eV_per_atom": 0.4, "mean_states_per_eV_per_atom_in_ranges_from_the_fermi_level": {"−1.5 to 0 eV": 0.47, "−0.3 to 0 eV": 0.42, "0 to 0.3 eV": 0.41, "0 to 1.5 eV": 0.27}, "shares_at_the_fermi_level_percent": {"Pd 4d": 38, "As 4p": 28, "Sr 4d": 13, "As 4s": 4, "the rest": 18}, "states_at_the_fermi_level_per_eV_per_atom_of_its_element": {"Sr 4d": 0.22, "Pd 4d": 0.27, "As 4s": 0.064, "As 4p": 0.49}}, "ground_state": {"method": "r²SCAN", "program": "our DFT code", "energy_above_hull_meV_per_atom": 104, "magnetic_order": "none"}, "notes_on_the_results": {"notes": ["Within 1.5 eV of the Fermi level the density of states, per eV and atom and averaged over about 0.1 eV, is highest (0.97) at the lower end of that range. Within 1.5 eV of the Fermi level it is lowest (0.17) at +1.00 eV."]}, "run_times": {"this_property": ["Our DFT code, r²SCAN single point with density of states, 2 runs (9 atoms, 256 k-points, 1,800-point k-mesh for the density of states): 18 s each on 16 vCPUs (AMD EPYC).", "Of these, the runs added for the analysis of the shells (methods run: r²SCAN) used 4.8 vCPU-minutes.", "Of these, the runs added for the analysis of the Fermi level (methods run: r²SCAN) used 4.8 vCPU-minutes.", "A calculation may also rest on runs that weren't added for it."]}}